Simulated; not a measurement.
{"material": "amorphous SiO₂/largely crystalline HfO₂ with an oxide layer of 50% Al and 50% Sn", "family": "dipole layers between amorphous silica and largely crystalline hafnia", "design": {"dopant": "Al", "codopant": "Sn", "share": 50}, "added_cations_1e14_per_cm2": {"Al": 3.63, "Sn": 3.63}, "method": "Learned potentials made this structure. NEP89 quenched the two films, and PET-MAD relaxed them, and then, with every mass set to 25 u, melted the middle of the stack at 5000 K, held it at 3200 K for 4.5 ps, cooled it to 1400 K in 9 ps and then to 100 K, and relaxed it. r²SCAN at 500 eV (PAW, Γ point, dipole correction) then relaxed it for up to 12 steps, towards 0.12 eV/Å. Atoms tagged 0 stayed where the potentials put them, and those tagged 2 moved as one body. The undoped stacks' and crystalline oxides' values were calculated beforehand in the DFT code, with the same PAW files. A threshold shift is the vacuum step of a blank, which is the same stack with a layer of HfO₂, less this stack's.", "check_against_measurements": "This method missed its check: for six elements, differences between mean shifts were 0.32 V off, where 0.25 was allowed and predicting no change gives 0.44. That supports a large change's direction, and not its size. The other quantities are unchecked. Measured with Al alone, in other stacks: +40 mV for each 10¹⁴/cm² (Suarez-Segovia et al., IEEE Electron Device Letters), and +0.12 V for 0.56 nm of its oxide (Zheng et al., IEEE Transactions on Electron Devices, 2022). No measured shift was compared for Sn.", "limits": "There is no silicon channel, gate metal or fixed charge, and the layer was put at the interface by hand. The potentials have no explicit long-range electrostatics. PET-MAD's energies favour large dipoles more than r²SCAN's do, so it probably exaggerates differences between layers. The slab's free faces can set its gap. The melt's height is fixed by an assumed volume for each oxide, which the added thickness mostly repeats.", "note": "This is one small glass. Its step scatters from glass to glass by 0.6 to 1.2 V, depending on the layer, so only the mean of many is a prediction. A state's shares are as the DFT code divides it among the atoms, and another division would give other shares.", "zero_of_the_shifts": "The blank only adds HfO₂ to HfO₂, which should shift nothing, yet its vacuum step lies 0.26 ± 0.05 V from that of the stack with no layer, for an unknown cause. So the zero of these shifts is unsure by about that much, and those from the blank were mostly more negative than the measured ones.", "threshold_shift_of_all_cells_V": {"mean": 0.034, "standard_error": 0.079, "cells": 118, "mean_from_the_stack_with_no_layer": 0.298}, "r2SCAN": {"vacuum_step_hafnia_less_silica_eV": -1.964, "slab_gap_eV": 3.067, "highest_filled_state_shares": {"O": 0.94, "Si": 0.01, "Hf": 0.04, "Sn": 0.0, "Al": 0.01}, "lowest_empty_state_shares": {"O": 0.57, "Si": 0.02, "Hf": 0.05, "Sn": 0.35, "Al": 0.01}, "threshold_shift_V": 0.42, "largest_force_left_eV_per_angstrom": 0.081, "dopants": {"Al": {"effective_coordination_number": 3.93, "oxygen_bond_angstrom": 1.762, "share_of_its_oxygens_on_Si": 0.36, "share_of_its_oxygens_on_Hf": 0.64}, "Sn": {"effective_coordination_number": 4.69, "oxygen_bond_angstrom": 1.991, "share_of_its_oxygens_on_Si": 0.29, "share_of_its_oxygens_on_Hf": 0.71}}, "Si_O_Si_bridges": 41, "oxygens_on_one_Si": 14, "O_O_bonds": 0}, "structure_from_the_learned_potentials": {"cell_angstrom": [10.5, 10.5, 29.0], "elements": "O Si Si Si O O O Si O O O O O O O Si O O Si Si O O Si O O Si O O Si O Si O Si O Si O O O Si O O O O O Si Si O O O Si O O O O Si O O Si O O O O O Si O Si O Si Si Si O O O O O Hf O Hf O O Hf Hf Hf Hf Hf O O O Hf O O O O Hf O Hf O O O O O O O O O O O O O Hf O Hf Hf O Hf Hf O O O O Hf Hf O O O Hf O O Hf O Hf Hf Hf O O O Hf O O O O Hf O O O Sn O Sn O Al O O Sn O O O O O O O O Al O Sn Al Al", "tags": "1110101001101010110001001000111010000111111011110110101010000101001110101111211111112121212222212212122212221221222111112111222111222211221221211111111111111111111111", "positions_angstrom": [[3.136, 8.663, 10.776], [7.124, 9.446, 10.449], [3.838, 7.296, 11.406], [6.634, 8.382, 7.485], [9.135, 7.648, 16.143], [3.826, 2.789, 8.8], [7.347, 8.187, 11.398], [9.465, 2.589, 8.252], [0.504, 2.255, 7.788], [1.509, 9.976, 12.38], [0.612, 8.326, 10.504], [0.215, 10.23, 7.746], [5.802, 10.208, 10.938], [9.564, 5.928, 6.065], [8.412, 10.455, 10.596], [0.152, 10.073, 6.11], [7.019, 1.996, 11.387], [8.577, 6.819, 13.275], [8.408, 1.641, 5.816], [4.251, 2.934, 7.26], [5.741, 6.997, 7.486], [1.595, 4.802, 16.997], [5.97, 5.375, 7.407], [7.142, 5.053, 6.344], [7.004, 5.571, 11.43], [5.689, 0.572, 6.078], [8.088, 7.968, 6.941], [10.138, 7.206, 8.375], [8.558, 1.516, 11.058], [2.72, 6.116, 11.607], [5.855, 5.35, 10.326], [8.391, 1.663, 7.45], [3.834, 3.08, 10.363], [6.766, 9.087, 8.927], [2.854, 0.858, 6.123], [1.548, 0.157, 5.451], [4.211, 0.313, 5.408], [1.433, 0.334, 9.926], [10.499, 6.957, 9.891], [1.604, 3.226, 14.586], [4.248, 1.734, 11.11], [9.523, 1.694, 12.35], [4.922, 6.706, 10.299], [4.683, 4.481, 6.96], [1.711, 9.47, 10.83], [3.108, 8.928, 16.205], [0.787, 4.664, 12.44], [9.25, 2.342, 9.835], [3.076, 2.492, 6.198], [7.127, 9.95, 16.686], [0.932, 5.629, 9.875], [6.43, 4.784, 8.843], [9.225, 6.544, 10.735], [9.149, 4.119, 7.856], [8.034, 6.78, 11.785], [2.651, 0.53, 7.734], [4.398, 7.484, 12.884], [9.586, 7.378, 6.842], [9.504, 0.503, 5.417], [8.792, 3.213, 5.417], [6.974, 1.133, 5.227], [9.372, 3.038, 15.284], [6.045, 9.573, 6.572], [5.638, 1.129, 11.65], [5.433, 1.809, 7.114], [8.686, 4.574, 6.362], [2.348, 3.564, 10.735], [1.318, 9.732, 13.948], [1.679, 4.977, 11.138], [1.196, 0.878, 8.367], [5.367, 0.856, 13.194], [10.424, 8.464, 5.945], [4.909, 2.705, 20.093], [8.47, 10.252, 15.893], [5.881, 10.165, 15.714], [8.382, 6.86, 18.162], [10.172, 1.358, 21.958], [2.999, 3.939, 19.732], [8.279, 5.267, 16.669], [8.16, 7.905, 20.04], [6.392, 4.761, 16.199], [10.222, 4.286, 19.712], [0.03, 9.703, 19.727], [6.836, 9.442, 19.716], [6.672, 5.137, 23.346], [6.978, 0.7, 17.832], [4.923, 9.089, 23.711], [9.874, 3.168, 18.021], [4.923, 7.721, 22.24], [4.487, 4.905, 16.96], [3.168, 3.887, 21.761], [6.672, 6.605, 21.952], [10.175, 3.886, 21.764], [10.171, 5.136, 23.349], [3.17, 1.358, 21.955], [4.913, 1.727, 18.271], [4.919, 3.84, 23.711], [1.424, 9.086, 23.712], [5.154, 8.023, 20.02], [10.171, 6.606, 21.956], [5.014, 0.064, 19.518], [1.424, 3.839, 23.723], [1.421, 1.029, 23.773], [8.422, 1.032, 23.772], [6.431, 3.172, 18.035], [8.418, 6.284, 23.77], [6.679, 3.885, 21.763], [4.923, 1.03, 23.765], [6.439, 6.085, 18.223], [4.922, 2.471, 22.24], [6.679, 9.134, 21.757], [3.122, 3.808, 16.2], [1.421, 7.721, 22.238], [1.421, 6.282, 23.77], [8.422, 7.723, 22.238], [10.196, 9.35, 16.414], [5.958, 5.992, 14.83], [8.376, 2.789, 20.099], [6.609, 3.172, 15.024], [8.555, 0.058, 19.896], [10.172, 10.383, 23.344], [3.349, 9.303, 19.444], [1.406, 8.039, 20.058], [10.133, 8.316, 18.285], [3.174, 6.606, 21.956], [6.674, 10.386, 23.342], [10.174, 9.135, 21.756], [3.173, 2.767, 18.127], [6.596, 4.314, 19.673], [7.114, 8.688, 17.732], [1.421, 2.474, 22.247], [8.424, 2.475, 22.245], [3.171, 10.382, 23.342], [8.427, 3.84, 23.722], [1.797, 0.015, 19.67], [8.374, 5.293, 19.714], [3.171, 5.135, 23.347], [6.675, 1.357, 21.953], [1.608, 8.386, 16.75], [4.924, 6.283, 23.773], [8.425, 9.089, 23.714], [1.356, 6.93, 18.333], [3.171, 9.134, 21.756], [1.568, 5.368, 19.703], [1.295, 2.882, 20.192], [10.477, 2.214, 13.958], [3.594, 9.881, 17.45], [5.735, 1.479, 14.934], [10.168, 5.799, 18.147], [1.539, 4.936, 13.98], [3.16, 5.294, 14.54], [4.695, 5.215, 19.845], [10.12, 4.478, 16.433], [0.483, 0.441, 14.698], [10.164, 0.326, 17.902], [0.287, 8.52, 14.346], [0.201, 5.712, 14.869], [4.9, 4.17, 10.854], [4.325, 2.038, 16.179], [3.338, 7.358, 18.443], [4.056, 7.738, 15.781], [9.666, 7.108, 14.54], [2.694, 9.693, 14.793], [8.706, 1.599, 18.506], [4.412, 6.669, 14.443], [4.876, 6.644, 18.849]]}, "structure_after_r2SCAN": {"cell_angstrom": [10.5, 10.5, 29.0], "elements": "O Si Si Si O O O Si O O O O O O O Si O O Si Si O O Si O O Si O O Si O Si O Si O Si O O O Si O O O O O Si Si O O O Si O O O O Si O O Si O O O O O Si O Si O Si Si Si O O O O O Hf O Hf O O Hf Hf Hf Hf Hf O O O Hf O O O O Hf O Hf O O O O O O O O O O O O O Hf O Hf Hf O Hf Hf O O O O Hf Hf O O O Hf O O Hf O Hf Hf Hf O O O Hf O O O O Hf O O O Sn O Sn O Al O O Sn O O O O O O O O Al O Sn Al Al", "tags": "1110101001101010110001001000111010000111111011110110101010000101001110101111211111112121212222212212122212221221222111112111222111222211221221211111111111111111111111", "positions_angstrom": [[3.159, 8.727, 10.81], [7.126, 9.45, 10.442], [3.861, 7.35, 11.418], [6.634, 8.382, 7.485], [8.999, 7.669, 16.138], [3.826, 2.789, 8.8], [7.376, 8.18, 11.366], [9.465, 2.589, 8.252], [0.504, 2.255, 7.788], [1.424, 9.979, 12.388], [0.656, 8.341, 10.464], [0.215, 10.23, 7.746], [5.802, 10.2, 10.95], [9.564, 5.928, 6.065], [8.404, 10.468, 10.593], [0.152, 10.073, 6.11], [6.986, 2.01, 11.344], [8.471, 6.794, 13.292], [8.408, 1.641, 5.816], [4.251, 2.934, 7.26], [5.741, 6.997, 7.486], [1.407, 4.774, 17.022], [5.97, 5.375, 7.407], [7.142, 5.053, 6.344], [7.052, 5.55, 11.38], [5.689, 0.572, 6.078], [8.088, 7.968, 6.941], [10.138, 7.206, 8.375], [8.528, 1.532, 11.042], [2.766, 6.152, 11.554], [5.861, 5.367, 10.32], [8.391, 1.663, 7.45], [3.829, 3.1, 10.361], [6.766, 9.087, 8.927], [2.854, 0.858, 6.123], [1.548, 0.157, 5.451], [4.211, 0.313, 5.408], [1.437, 0.364, 9.935], [10.537, 6.966, 9.88], [1.488, 3.228, 14.535], [4.238, 1.754, 11.122], [9.451, 1.718, 12.368], [4.978, 6.76, 10.34], [4.683, 4.481, 6.96], [1.715, 9.499, 10.834], [2.944, 8.946, 16.222], [0.754, 4.802, 12.391], [9.251, 2.348, 9.837], [3.076, 2.492, 6.198], [6.927, 9.976, 16.689], [0.984, 5.654, 9.827], [6.43, 4.784, 8.843], [9.309, 6.561, 10.798], [9.149, 4.119, 7.856], [8.05, 6.771, 11.767], [2.651, 0.53, 7.734], [4.338, 7.535, 12.929], [9.586, 7.378, 6.842], [9.504, 0.503, 5.417], [8.792, 3.213, 5.417], [6.974, 1.133, 5.227], [9.283, 2.98, 15.373], [6.045, 9.573, 6.572], [5.627, 1.13, 11.636], [5.433, 1.809, 7.114], [8.686, 4.574, 6.362], [2.351, 3.587, 10.763], [1.191, 9.715, 13.945], [1.707, 5.027, 11.117], [1.196, 0.878, 8.367], [5.385, 0.846, 13.187], [10.424, 8.464, 5.945], [4.719, 2.765, 20.111], [8.265, 10.242, 15.872], [5.659, 10.185, 15.751], [8.202, 6.909, 18.171], [9.974, 1.445, 21.976], [2.814, 3.995, 19.739], [8.107, 5.29, 16.703], [7.991, 7.991, 20.059], [6.229, 4.758, 16.208], [10.048, 4.353, 19.734], [-0.196, 9.751, 19.731], [6.646, 9.507, 19.731], [6.474, 5.224, 23.364], [6.788, 0.732, 17.83], [4.726, 9.176, 23.729], [9.677, 3.218, 18.068], [4.726, 7.808, 22.259], [4.33, 4.89, 16.948], [2.97, 3.974, 21.779], [6.474, 6.692, 21.97], [9.978, 3.973, 21.782], [9.974, 5.223, 23.367], [2.972, 1.444, 21.973], [4.74, 1.785, 18.29], [4.721, 3.927, 23.729], [1.227, 9.173, 23.73], [4.968, 8.086, 20.043], [9.973, 6.692, 21.974], [4.82, 0.122, 19.535], [1.226, 3.926, 23.741], [1.223, 1.116, 23.791], [8.224, 1.119, 23.79], [6.282, 3.204, 18.074], [8.22, 6.371, 23.788], [6.481, 3.972, 21.781], [4.725, 1.117, 23.783], [6.251, 6.135, 18.25], [4.725, 2.558, 22.258], [6.482, 9.221, 21.776], [2.94, 3.825, 16.2], [1.223, 7.808, 22.256], [1.223, 6.369, 23.788], [8.225, 7.81, 22.256], [10.013, 9.399, 16.4], [5.798, 5.965, 14.827], [8.183, 2.857, 20.126], [6.512, 3.126, 15.109], [8.342, 0.147, 19.928], [9.974, 10.47, 23.362], [3.149, 9.365, 19.454], [1.188, 8.098, 20.081], [9.938, 8.376, 18.285], [2.976, 6.693, 21.974], [6.476, 10.473, 23.36], [9.976, 9.222, 21.775], [3.007, 2.806, 18.143], [6.415, 4.385, 19.695], [6.933, 8.727, 17.749], [1.223, 2.56, 22.265], [8.226, 2.562, 22.263], [2.973, 10.469, 23.36], [8.229, 3.927, 23.74], [1.575, 0.055, 19.65], [8.198, 5.364, 19.728], [2.973, 5.222, 23.365], [6.478, 1.444, 21.971], [1.434, 8.426, 16.764], [4.726, 6.37, 23.791], [8.228, 9.176, 23.732], [1.162, 6.999, 18.353], [2.973, 9.221, 21.774], [1.388, 5.427, 19.713], [1.109, 2.949, 20.208], [10.36, 2.193, 14.002], [3.409, 9.906, 17.468], [5.553, 1.484, 14.944], [9.995, 5.853, 18.157], [1.396, 4.958, 13.973], [2.997, 5.337, 14.562], [4.506, 5.275, 19.86], [9.941, 4.5, 16.464], [0.315, 0.399, 14.718], [9.927, 0.382, 17.901], [0.181, 8.492, 14.336], [0.038, 5.68, 14.882], [4.888, 4.202, 10.843], [4.14, 2.058, 16.169], [3.147, 7.403, 18.484], [3.889, 7.745, 15.816], [9.547, 7.108, 14.55], [2.557, 9.718, 14.809], [8.493, 1.665, 18.524], [4.27, 6.691, 14.466], [4.693, 6.71, 18.883]]}, "run_times": ["melt and quench of 2 cells with the learned potential PET-MAD, 64 runs (166 atoms): 2,218 to 4,771 s each on 4 vCPUs (AMD EPYC, Intel Xeon).", "r²SCAN relaxation, 128 runs (166 atoms): 93 to 1,556 s each on 16 vCPUs (AMD EPYC, Intel Xeon).", "HSE06 single point, 4 runs (166 atoms): 420 to 564 s each on 16 vCPUs (AMD EPYC)."]}